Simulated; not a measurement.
{"formula": "Na2AgHgCl5", "space_group": "Cmc2_1", "property": "electric field gradients and quadrupole couplings", "method": {"name": "r²SCAN+rVV10", "program": "dft", "known_error": "These runs use's own PAW data, which differ from the ground state's."}, "notes": ["The gradients are for atoms at rest. Vzz is the tensor's principal value of largest size. A coupling is the size of eQVzz/h, for the isotope's tabulated quadrupole moment Q (Stone, IAEA, INDC(NDS)-0833, 2021). A site's number counts its element's sites in the structure's order.", "Spin–orbit coupling is left out, which can move the gradients at and beside Hg. In our tests it moved some heavy elements' by next to nothing, and Bi's in Bi₂Se₃ by over half.", "We haven't compared a gradient at Hg with measurement, so the known error doesn't cover it.", "The remaining notes are on the crystal's structure and ground state.", "r²SCAN+rVV10 puts Cu's and Ag's filled d levels too high, so such a compound's gap is typically 1 to 2 eV too narrow, and can close."], "structure": {"cell": {"a": 3.911, "b": 15.874, "c": 13.982}, "sites": [["Na", "4a", 0, 0.07, 0], ["Na", "4a", 0, 0.1456, 0.4047], ["Ag", "4a", 0, 0.4426, 0.2354], ["Hg", "4a", 0, 0.2479, 0.634], ["Cl", "4a", 0, 0.0886, 0.6091], ["Cl", "4a", 0, 0.2455, 0.9858], ["Cl", "4a", 0, 0.2734, 0.2678], ["Cl", "4a", 0, 0.4039, 0.6383], ["Cl", "4a", 0, 0.4837, 0.8945]], "relaxed_in": "r²SCAN+rVV10", "starting_structure": "a calculated one from the Alexandria database"}, "values": {"sites": {"Na1": {"Vzz_1e21_V_per_m2": 0.5, "asymmetry": 0.39, "isotope": "23Na", "quadrupole_coupling_size_MHz": 1.26, "highest_NQR_line_MHz": 0.645}, "Na2": {"Vzz_1e21_V_per_m2": 0.55, "asymmetry": 0.8, "isotope": "23Na", "quadrupole_coupling_size_MHz": 1.38, "highest_NQR_line_MHz": 0.757}, "Ag": {"Vzz_1e21_V_per_m2": -7.05, "asymmetry": 0.63}, "Hg": {"Vzz_1e21_V_per_m2": -20.7, "asymmetry": 0.0, "Vzz_axis": "along b (towards a neighbouring Cl)", "isotope": "201Hg", "quadrupole_coupling_size_MHz": 194, "highest_NQR_line_MHz": 97.0}, "Cl1": {"Vzz_1e21_V_per_m2": 8.16, "asymmetry": 0.39, "isotope": "35Cl", "quadrupole_coupling_size_MHz": 16.1, "highest_NQR_line_MHz": 8.26}, "Cl2": {"Vzz_1e21_V_per_m2": -3.6, "asymmetry": 0.12, "isotope": "35Cl", "quadrupole_coupling_size_MHz": 7.11, "highest_NQR_line_MHz": 3.56}, "Cl3": {"Vzz_1e21_V_per_m2": -1.87, "asymmetry": 0.27, "isotope": "35Cl", "quadrupole_coupling_size_MHz": 3.7, "highest_NQR_line_MHz": 1.87}, "Cl4": {"Vzz_1e21_V_per_m2": 15.3, "asymmetry": 0.13, "isotope": "35Cl", "quadrupole_coupling_size_MHz": 30.2, "highest_NQR_line_MHz": 15.1}, "Cl5": {"Vzz_1e21_V_per_m2": 4.91, "asymmetry": 0.07, "isotope": "35Cl", "quadrupole_coupling_size_MHz": 9.69, "highest_NQR_line_MHz": 4.85}}}, "ground_state": {"method": "r²SCAN+rVV10", "program": "dft", "energy_above_hull_meV_per_atom": 46, "magnetic_order": "none"}, "notes_on_the_results": {"notes": ["Among the atoms of Hg, Vzz lies along 2 different directions."]}, "run_times": {"this_property": ["r²SCAN+rVV10 single point with electric field gradients (18 atoms, 96 k-points): 69 s on 4 vCPUs (Intel Xeon)."]}}